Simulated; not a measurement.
{"formula": "Ag3SbO4", "space_group": "P4_122", "property": "elastic stiffness", "method": {"name": "r²SCAN, from the stresses under small strains with the atoms relaxed, at 0 K", "program": "dft", "known_error": "In our tests of r²SCAN on semiconductors and insulators without moments, the bulk modulus was typically 6% from the measured one (167 crystals), and the shear modulus 4%, mostly too high (57)."}, "notes": ["The values leave out spin–orbit coupling.", "The remaining notes are on the crystal's structure and ground state.", "r²SCAN puts Cu's and Ag's filled d levels too high, so such a compound's gap is typically 0.8 to 1.5 eV too narrow, and can close."], "caution": "Some of these results are doubtful; see the notes after them.", "values": {"bulk_modulus_GPa": null, "shear_modulus_GPa": null, "young_modulus_GPa": null, "poisson_ratio": null, "elastically_stable": null, "elastic_constants_GPa": null, "density_g_per_cm3": 7.58}, "structure": {"cell": {"a": 7.147, "c": 8.737}, "sites": [["Ag", "4a", 0, 0.1809, 0], ["Ag", "4a", 0, 0.738, 0], ["Ag", "4b", 0.5, 0.7991, 0], ["Sb", "4b", 0.5, 0.279, 0], ["O", "8d", 0.0864, 0.3047, 0.7337], ["O", "8d", 0.3042, 0.4842, 0.9799]], "relaxed_in": "r²SCAN", "starting_structure": "a calculated one from the Materials Project"}, "ground_state": {"method": "r²SCAN", "program": "dft", "energy_above_hull_meV_per_atom": 6, "magnetic_order": "none"}, "notes_on_the_results": {"notes": ["A strain of about 1% moves atoms by up to 0.38 Å, too far for the stresses to be taken as linear in it, so there are no reliable elastic constants. The crystal is very soft along that motion, or unstable. Atoms of the site Ag3, counting that element's sites in the structure's order, move furthest, one of them roughly along a, under the strain ε₃ = −1%, ε₆ = +1.5% (x along a and y in the plane of a and b).", "A linear fit to the stresses all the same gives, in GPa, C₁₁ = 129, C₁₂ = 60.5, C₁₃ = 83.9, C₃₃ = 117, C₄₄ = 25.6, C₆₆ = 1.7 (atoms relaxed under strains of about 1%, x along a and y in the plane of a and b). Hill's mean of those gives a bulk modulus of 92.1 GPa and a shear modulus of 13.3 GPa. These numbers may be far off, and don't count as results."]}, "run_times": {"this_property": ["r²SCAN relaxation in a fixed cell for the elastic constants, 4 runs (32 atoms, 448 k-points): from 21 min to 53 min (both of those: 16 steps) on 16 vCPUs, summing to 2.1 h."]}}